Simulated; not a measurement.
{"formula": "AgPdF6", "space_group": "P-1", "property": "magnetic ground state among collinear orders", "method": {"name": "r²SCAN", "program": "dft", "known_error": "On insulators without a U in our tests, it told rightly whether a magnet has a net moment or is an antiferromagnet in 124 of 135, missed measured ordered moments by 0.4 μB on average, and gave an order to 9 of 22 that really have none. Its competing phases and elements may have used any of our builds. Put on one zero, their energies agreed within 0.13 meV per atom in nine of ten, but about one magnetic run in fifty ended in another state."}, "notes": ["The moments are spins alone, and a site's is that within a sphere whose radius is about 0.4 of its atom's shortest bond.", "A label such as Ag1 counts that element's sites, in the structure's order."], "caution": "Some of these results are doubtful; see the notes after them.", "values": {"magnetic_order": "ferromagnetic", "kind_of_order_is_decided_in_this_method": null, "net_moment_μB_per_formula_unit": 1.0, "magnetisation_T": 0.11, "site_moments_μB": {"Ag1": 0.54, "Ag2": 0.55, "Pd": 0.05, "F6": 0.08, "F1": 0.08, "F2": 0.09, "F4": 0.1}, "list_of_orders_from_another_structure_or_filling": [{"order": "parallel spins", "energy_meV_per_magnetic_atom": 0}, {"order": "spins opposed in none of the Ag–Ag pairs at 5.02 Å and all at 5.64 Å", "energy_meV_per_magnetic_atom": 8.7}, {"order": "spins opposed in 1/3 of the Ag–Ag pairs at 5.02 Å and 1/6 at 5.64 Å", "energy_meV_per_magnetic_atom": 13.5}, {"order": "spins opposed in 2/3 of the Ag–Ag pairs at 5.02 Å and 2/3 at 5.64 Å", "energy_meV_per_magnetic_atom": 19.3}]}, "structure": {"cell": {"a": 4.973, "b": 5.037, "c": 10.033, "alpha": 77.1, "beta": 77.61, "gamma": 60.98}, "sites": [["Ag", "1a", 0, 0, 0], ["Ag", "1h", 0.5, 0.5, 0.5], ["Pd", "2i", 0.2019, 0.2856, 0.2497], ["F", "2i", 0.0768, 0.6717, 0.8687], ["F", "2i", 0.138, 0.437, 0.6328], ["F", "2i", 0.1579, 0.951, 0.3626], ["F", "2i", 0.2607, 0.6265, 0.1361], ["F", "2i", 0.4654, 0.9791, 0.8658], ["F", "2i", 0.4898, 0.2318, 0.3672]], "relaxed_in": "r²SCAN", "starting_structure": "a calculated one from the Alexandria database"}, "ground_state": {"method": "r²SCAN", "program": "dft", "energy_above_hull_meV_per_atom": 0}, "notes_on_the_results": {"notes": ["By their coarse meshes of k-points, the list's energies can be several meV off.", "The runs in the list of orders may have had another structure, spin state or filling of the orbitals than the ground state, so their energies needn't measure the coupling of its spins.", "The starting structure has space group R-3 with 8 atoms in the primitive cell.", "This is the lowest state found from 21 collinear starts and from another calculation's result. The list's distances and energies, per Ag, are from rougher runs with fewer k-points, on the structure to which parallel spins first relaxed. The list leaves out further states.", "Parallel spins end 167 meV per Ag lower from a later start than from an earlier one, which may come from another structure, other moments or another filling of the orbitals.", "Without a U, the gap in r²SCAN of a compound with moments on an open d shell can be several times too narrow.", "The search for the ground state also went on from the structure and moments of another calculation of this crystal, which had ended lower than its usual starts, and whose times aren't counted here. That calculation began from the measured structure.", "An antiferromagnet with a longer period may be lower."]}}